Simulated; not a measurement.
{"film": "amorphous In–Ga–Zn oxide (In:Ga:Zn = 1:4:1)", "defect": "a proton", "series": "Protons in whole cells of amorphous In–Ga–Zn oxides, from film to film", "method": "Plane-wave PAW DFT in our DFT code, at the one k-point (¼, ¼, ¼) and at the film's own fixed lattice. r²SCAN found the structures, with the middle of a smooth cutoff at 330 eV in the searches and then at 540 eV. HSE06, DD-PBE0 and HISS are single points at those structures, at 510 eV. DD-PBE0 has 1/ε∞ = 0.294 of exact exchange, by the film's calculated ε∞, and HISS is a double range-separated hybrid. An even number of electrons was relaxed without spin, and then tested for a lower magnetic state in r²SCAN, but not in the hybrids. \"HSE06, relaxed\" has each structure converged again in HSE06. The search alone was at the k-point (½, ½, ½). A site is named by the metals about its O in the perfect film. The proton was relaxed from three starts on every O, and from more on the lower ones, with no anneal of the film. The hydride was relaxed in holes throughout the cell, and again about the lowest. A minimum or a hop wasn't kept if its atoms that move over 0.5 Å are 20 or more, and form a chain across the cell, and so join their own images. A glass can relax for good when it's disturbed. So at low or limiting minima the defect was undone and the film relaxed, and any gain of over 0.05 eV was added back there, and at each minimum that is nearer to that film than to the first. That test can miss a gain, so a low site may still owe some of its depth to one. It can also find a gain that a form hadn't taken, which puts that form too high. H⁻ was also searched at a few single sites of the same cell, at (¼, ¼, ¼) and with its hops. The lowest of those forms count too where, after tests for a chain and for a gain, they lie clearly under the others in r²SCAN or in a hybrid's single point. At −1, H was also searched throughout the cell as a hydroxyl beside two electrons that metals trap, mostly by drawing two metals together as the O between them made way. That search was at (¼, ¼, ¼), and passed over any form whose undoing left the glass itself lower. Each such form has its own correction for images. It had no hops, so how fast it arises is unknown. The table's energies are r²SCAN single points at 540 eV on the search's structures. An O's lowest minimum may also be one that the search for hops came upon, and the low sites were searched hardest. The cell's lowest were relaxed again at 540 eV. A linear fit of ours, of the hybrids' energies to interatomic distances, then picked any further minima of charge +1 that a hybrid might put under the lowest, and up to three of those were converged too. One was passed over if it lay in another relaxed film, or if its own or a neighbour's undoing showed a gain in r²SCAN, or by that fit one of over half its depth in a hybrid. No value is the fit's. A formation energy has the Fermi level at the same method's conduction edge, with the atoms at rest, counts O from ½O₂ and H from ½H₂, and has Kumagai and Oba's correction for a charge's images, as the mean over the cell's converged structures at that charge. The level is the Fermi level at which the lowest forms that were found at the two charges tie, wherever they lie in the cell. It's counted from that edge, so one in the gap is negative. Lengths, charges and harmonic wavenumbers are r²SCAN's. In, Ga and Zn count as bonded to O within 2.65, 2.35 and 2.5 Å, and to H within 2.45, 2.2 and 2.25. A bond to O is broken or made if it passes that by 0.15 Å on both sides.", "film's_making": "The film is modelled by 8 cubic, periodic and stoichiometric cells of 174 atoms, with no surface and no hydrogen of their own. A learned potential cooled each from a melt, at 10 K/ps from 1,900 to 700 K, at no pressure. r²SCAN relaxed the cells to zero pressure, though a cube keeps a shear stress of about 1 GPa, and aged them: it put a vacancy (neutral, and +2) or a proton at each O, or a hydride beside each metal atom, relaxed, undid that and relaxed again, and kept any form that was over 0.04 eV lower with no O–O or metal–metal bond. A wider search can still find lower ones. A sputtered or ALD film isn't made so, and its structure may differ.", "known_errors": "In six cells of different compositions, r²SCAN's search for the proton went on with more starts at every O and about 70% more hops, which lowered the lowest site in one, by 0.06 eV. An anneal by a learned potential, of 32 ps at up to 900 K, then led to a deeper site in two, by 0.12 and 0.18 eV (9 and 15% of the long-range barrier), or in all six, by up to 0.5, if changes that span the cell count. None of those cells was of lowered density. Some of a site's depth in a hybrid may be a gain of the film's that r²SCAN lacks. The remaining tests were of defects at single sites in such films. Forms in five compositions were relaxed again in cells eight times as large, in r²SCAN at the lower cutoff and with no new search. Some bare vacancies then gave their electrons to the band, and fell by 0.4 to 1.5 eV (30% of r²SCAN's gap or more), so the small cell can hold forms that a film wouldn't. They were all three neutral ones whose filled level lay within 0.3 eV of the conduction edge, three of 13 from there to 0.7, and seven of nine at +1 within 0.6, but none of 13 deeper forms. With electrons kept at the defect, 39 levels moved by 0.05 eV (root mean square; 4% of that gap), and 81 formation energies by 0.06, but 20 others, in which more than five atoms move over 0.5 Å, by 0.18 (15%). At the same structures, 16 r²SCAN levels differed in VASP by 0.04 eV, and 40 formation energies by 0.07 (root mean squares; 3 and 5% of the gap). From each method's conduction edge, 29 levels lay on average 0.57 eV higher in r²SCAN than in the RPA with G₀W₀'s edge, and 0.40 higher in HSE06 (19 and 14% of G₀W₀'s gap). DD-PBE0's and HISS's differed from the RPA's by 2 and 5% of it (root mean squares), though their gaps are 17% wider. Those tests were made before the hydroxyl was searched at −1. With about twice the starts its energy stayed within 0.05 eV at 17 of 24 sites, fell at six, by up to 0.3 eV (about 25% of r²SCAN's gap), and rose at one, by 0.4. A site then also starts from the whole cell's other minima, which lowered about one in eight, by a median of 0.3 eV and up to 1.2. Others may be missed by as much. In cells eight times as large, 20 forms with two electrons trapped beside one H were relaxed again too. Five of the nine whose filled level lay over r²SCAN's conduction edge or within 0.3 eV of it gave them to the band, but none of 11 deeper ones. With their electrons kept, their levels moved by 0.05 eV (root mean square; 3% of r²SCAN's gap). With the hydroxyl, 13 r²SCAN levels differed in VASP by 0.02 eV (2% of the gap), and 11 lay on average 0.57 eV over the RPA's, HSE06's 0.36 over, DD-PBE0's 0.04 under and HISS's 0.06 over (19, 12, 1 and 2% of G₀W₀'s gap). The correction for images puts its whole charge at the H, which by a model of two point charges lowers its level by about 0.02 eV.", "lab_check": "We found no measured thermodynamic level or formation energy of this defect in an amorphous film, so those and their trends with composition are unchecked. r²SCAN and HSE06 make H a shallow donor in crystalline ZnO, In₂O₃ and β-Ga₂O₃, as H or muonium is observed to be, while DD-PBE0 and HISS put its (+1/−1) level 0.3 eV under β-Ga₂O₃'s conduction edge. In dense amorphous InGaZnO₄ each method makes the lowest H⁺ stabler than the lowest H⁻ up to the conduction edge, in all eight cells, and in HSE06 no neutral atom was stable at any of 58 sites, as measured carriers and muons imply. A hydroxyl beside two trapped electrons, which was searched after that check, is stabler than the cell's lowest H⁺ at the edge in one of them in DD-PBE0 and HISS, and in none in r²SCAN or HSE06. With no bar set, H⁻'s filled level there (at the 50 or so sites where it stood out from the valence band) was on average 27% shallower in HSE06 than a measured state that grows with H but may be OH's, and 3 to 6% deeper in HISS and DD-PBE0. Five of hydrogen's harmonic wavenumbers in crystalline ZnO and In₂O₃ were 5.3% from measured ones in r²SCAN (root mean square, with the stretches' anharmonicity taken out), which just misses our bar of 5%. HSE06's gap of amorphous InGaZnO₄ is 21% under measured ones, and DD-PBE0's and HISS's are 8 to 9% over.", "cell": {"name": "cell 2", "atoms": "In12 Ga48 Zn12 O102", "side_Å": 12.82, "film's_density_g/cm³": 5.53, "defects_per_cm³": "5e+20"}, "table_in_r²SCAN": {"columns": "the O and its metals; and at its lowest minimum, H's distances to that O and to the next in Å, the furthest move of an atom of the film in Å, and the energy. Energies are in eV, over the table's lowest.", "rows": ["72 Ga3 0.996 1.70 1.0 0.78", "73 Ga2Zn 0.976 2.21 0.4 1.06", "74 In2Ga 0.985 1.80 1.2 0.64", "75 InGa2 0.980 1.99 1.0 0.62", "76 Ga2Zn 0.976 2.37 0.3 0.88", "77 InGa2 1.012 1.72 0.3 0.60", "78 Ga3 0.985 2.35 0.5 1.24", "79 InGa2 0.992 1.81 0.5 0.57", "80 Ga2Zn 0.987 1.80 0.6 0.78", "81 In2Ga 0.978 2.25 0.4 0.54", "82 InGa2Zn 0.978 1.95 0.9 1.14", "83 In2Ga 0.967 2.46 0.2 0.81", "84 Ga3 0.973 2.25 0.4 1.28", "85 Ga3 1.026 1.52 0.5 0.02", "86 InGa2 0.976 1.85 0.3 0.77", "87 InGa2 0.994 1.63 1.0 0.66", "88 InGa2 0.971 2.28 1.4 1.01", "89 InGa2 0.994 1.80 0.4 1.09", "90 Ga3 1.022 1.52 1.1 0.55", "91 In2Zn2 0.986 1.89 0.9 1.06", "92 InGa2 0.983 1.78 0.5 0.34", "93 Ga2Zn 1.005 1.53 0.4 0.31", "94 Ga2Zn 0.969 2.13 0.7 0.31", "95 Ga3 0.971 2.60 0.2 1.01", "96 In3 0.977 2.19 1.1 0.68", "97 In2Ga 0.969 2.21 0.4 0.07", "99 In2Ga2 0.970 2.12 0.4 1.53", "100 Ga2Zn 0.991 1.72 1.1 0.48", "101 InGa2Zn 0.997 1.65 0.7 0.34", "102 InGa2 0.972 2.46 0.7 0.67", "103 Ga2Zn 1.001 1.72 0.3 0.62", "104 Ga2Zn 1.005 1.52 0.9 0.83", "105 Ga4 0.983 1.94 0.4 0.95", "106 Ga2Zn 0.985 1.79 0.6 0.64", "107 Ga2Zn 0.975 1.99 1.2 0.94", "108 Ga2Zn 0.999 1.61 0.3 0.89", "109 InGa2 1.000 1.74 1.2 0.76", "110 InGa2 0.991 1.83 0.4 0.33", "111 Ga3Zn 1.003 1.81 0.8 0.97", "112 Ga3 0.981 2.05 0.3 1.33", "113 In2Ga 1.011 1.69 0.3 0.50", "114 InGa2 1.004 1.69 0.4 0.41", "115 In2Ga 0.975 2.17 0.5 0.46", "116 InGa2 0.993 1.87 0.3 1.19", "117 GaZn2 0.982 1.86 0.3 0.37", "118 Ga2Zn 1.005 1.66 0.8 1.33", "119 InGaZn 0.984 1.92 0.4 0.64", "120 Ga2Zn 1.042 1.47 0.3 1.05", "121 Ga2Zn2 0.974 2.25 1.4 1.07", "122 InGaZn2 0.973 2.07 1.0 0.77", "123 GaZn3 1.016 1.53 0.4 0.47", "124 Ga4 0.987 1.66 0.8 0.93", "125 In2GaZn 1.034 1.59 1.2 0.45", "126 Ga3 0.984 1.87 0.3 1.49", "127 Ga3 0.975 2.29 0.5 0.66", "128 In2GaZn 1.019 1.64 0.8 1.14", "129 Ga2Zn2 0.986 1.80 0.7 1.40", "130 Ga3 0.976 2.06 0.2 0.88", "131 InGa 1.019 1.56 0.6 0.00", "132 InGa2 0.983 1.98 0.8 0.64", "133 In2Ga2 1.001 1.64 0.7 1.14", "134 Ga2Zn2 0.972 2.02 0.5 0.92", "135 InGa3 1.046 1.55 0.3 1.46", "136 Ga3 0.985 1.73 0.3 0.86", "137 InGa3 0.990 1.83 1.1 0.64", "138 Ga3 0.975 2.18 1.1 0.65", "139 Ga3 1.001 1.72 0.3 1.07", "140 Ga2Zn 0.981 1.95 0.4 0.65", "141 InGaZn2 0.992 1.82 0.7 1.29", "142 Ga3 1.000 1.70 0.8 1.01", "143 InGa2 0.975 2.43 0.2 1.41", "144 Ga2Zn 0.972 2.78 0.6 0.70", "145 Ga2Zn 0.984 2.02 0.6 0.66", "146 InGa2 1.025 1.58 1.1 1.09", "147 In2Ga2 0.973 2.26 0.6 0.83", "148 Ga2Zn 0.987 1.78 0.6 0.53", "149 Ga3 0.995 1.89 0.5 0.88", "150 Ga4 1.013 1.60 0.3 0.81", "151 InGa2 1.007 1.67 0.5 0.73", "152 Ga2Zn2 0.991 1.73 0.7 1.54", "153 InGa2 1.021 1.57 0.3 0.70", "154 InGa2 0.989 1.71 0.3 0.35", "155 Ga2Zn 1.011 1.54 0.3 0.64", "156 Ga2Zn 0.985 1.76 0.9 0.59", "157 In2Ga 0.974 1.83 1.0 0.44", "159 Ga3 1.014 1.59 0.7 0.55", "160 InGaZn2 1.019 1.58 1.2 1.06", "161 Ga3 0.988 1.84 0.7 1.10", "162 InGa2 0.982 2.00 0.5 0.81", "163 InGa2Zn 0.979 1.85 0.4 0.82", "164 Ga3 1.008 1.65 0.5 0.92", "165 InGa2 1.013 1.58 0.3 0.64", "166 Ga3 1.040 1.44 0.6 1.04", "167 InGa2 1.041 1.52 0.5 0.74", "168 InGaZn 0.976 2.37 0.2 0.47", "169 GaZn2 0.993 1.74 1.1 0.41", "170 Ga4 1.008 1.53 0.4 1.22", "171 Ga3 0.986 1.69 1.2 0.79", "172 InGa2Zn 1.014 1.55 0.3 0.96", "173 Ga3Zn 0.998 1.67 0.5 2.24"], "mean_eV": 0.81, "standard_deviation_eV": 0.36, "mean_by_metals_eV": {"In2Ga": "0.49 at 7 sites", "Ga2Zn": "0.73 at 19 sites", "InGa2": "0.73 at 22 sites", "InGa2Zn": "0.82 at 4 sites", "Ga3": "0.90 at 20 sites", "Ga4": "0.98 at 4 sites", "InGaZn2": "1.04 at 3 sites", "In2Ga2": "1.17 at 3 sites", "Ga2Zn2": "1.23 at 4 sites"}}, "O_on_which_no_minimum_was_kept": {"Ga3Zn": 1, "Ga3": 1}, "cell's_gap_eV": {"r²SCAN": 1.83, "HSE06": 2.99, "DD-PBE0": 4.13, "HISS": 3.94, "HSE06, relaxed": 3.02}, "lowest_at_charge_+1": [{"site": "O 131 (InGa)", "its_metals_in_the_perfect_film_(and_how_many_O_each_has)": "Ga at 1.80 Å (4 O), In at 2.03 Å (5 O)", "hydrogen_is": "a hydroxyl", "hydrogen": [{"nearest_O_Å": 1.019, "next_O_Å": 1.56, "between_those_O_Å": 2.56, "nearest_O's_metals": "Ga at 1.85 Å (4 O), In at 2.11 Å (5 O)", "Bader_charge_e": 0.63}], "H's_wavenumbers_cm⁻¹": [2677, 1320, 969], "film's_change": {"furthest_move": "O by 0.63 Å", "move_over_0.5_Å": "1 O"}, "atoms_within_3.5_Å_xyz": "H 0.00 0.00 0.00; O 0.48 0.10 0.89; O -0.96 -0.35 -1.17; In 0.02 -1.85 1.55; Ga 0.18 1.71 1.75; Ga -1.22 1.43 -1.75; O 2.21 0.66 -1.28; O 1.35 -2.31 -0.07; Ga 2.44 -1.10 -0.90; Ga -2.50 -1.57 -0.70; O -1.67 -2.49 0.67; O -2.13 2.31 -0.45; O 1.18 2.89 0.79; O -1.61 2.00 2.01; O 0.26 2.43 -2.34; Ga -1.00 -1.05 -3.12; Zn 2.64 2.20 -0.20; Ga 1.53 1.19 -2.89; O -1.02 -0.81 3.23", "formation_energy_eV": {"r²SCAN": -0.72, "HSE06": -0.54, "DD-PBE0": -0.09, "HISS": -0.26, "HSE06, relaxed": -0.5}}, {"site": "O 85 (Ga3)", "its_metals_in_the_perfect_film_(and_how_many_O_each_has)": "Ga at 1.87 Å (4 O), Ga at 1.96 Å (5 O), Ga at 2.03 Å (6 O)", "hydrogen_is": "a hydroxyl", "hydrogen": [{"nearest_O_Å": 1.026, "next_O_Å": 1.52, "between_those_O_Å": 2.54, "nearest_O's_metals": "Ga at 1.92 Å (4 O), Ga at 2.13 Å (5 O), Ga at 2.25 Å (6 O)", "Bader_charge_e": 0.63}], "H's_wavenumbers_cm⁻¹": [2548, 1310, 1035], "film's_change": {"furthest_move": "O by 0.51 Å", "move_over_0.5_Å": "1 O"}, "atoms_within_3.5_Å_xyz": "H 0.00 0.00 0.00; O -0.70 -0.07 -0.74; O 0.86 0.24 1.23; Ga -0.97 1.71 -1.40; In 0.29 -1.61 1.90; O 1.54 -2.14 0.23; Ga -2.30 -1.41 -0.31; Ga 0.47 1.79 2.06; Ga 2.63 -0.87 -0.50; O 2.51 0.87 -0.98; O -1.42 -2.28 1.04; Ga -0.79 -0.85 -2.86; O -1.91 2.54 -0.11; O 0.92 -0.09 -3.13; O 0.52 2.65 -2.01; O -3.38 -0.01 0.40; Ga 1.78 1.40 -2.56; O -1.34 2.13 2.35; O -1.76 0.90 -2.83", "formation_energy_eV": {"r²SCAN": -0.7, "HSE06": -0.53, "DD-PBE0": -0.09, "HISS": -0.26, "HSE06, relaxed": -0.5}}, {"site": "O 97 (In2Ga)", "its_metals_in_the_perfect_film_(and_how_many_O_each_has)": "Ga at 1.93 Å (5 O), In at 2.11 Å (6 O), In at 2.27 Å (6 O)", "hydrogen_is": "a hydroxyl", "hydrogen": [{"nearest_O_Å": 0.968, "next_O_Å": 2.27, "between_those_O_Å": 2.85, "nearest_O's_metals": "In at 2.13 Å (5 O), Ga at 2.14 Å (5 O)", "Bader_charge_e": 0.58}], "H's_wavenumbers_cm⁻¹": [3709, 955, 451], "film's_change": {"furthest_move": "In by 0.37 Å", "bonds_broken": "1 In–O"}, "atoms_within_3.5_Å_xyz": "H 0.00 0.00 0.00; O -0.25 0.90 -0.26; O -1.47 -1.68 -0.41; In 1.53 1.75 -1.06; In -2.22 -0.59 1.19; Ga -1.09 2.49 0.91; O -1.80 1.24 2.06; O 0.89 -2.17 -1.92; O 2.78 1.09 0.60; In -2.28 -0.78 -2.15; Ga 1.88 1.75 2.02; O 0.71 3.02 1.12; O -1.09 -1.47 2.78; O 2.12 0.48 -2.53; Ga -0.62 -3.02 -1.34; O -3.39 0.24 -0.54; O 1.00 0.75 3.26", "formation_energy_eV": {"r²SCAN": -0.65, "HSE06": -0.51, "DD-PBE0": -0.09, "HISS": -0.28, "HSE06, relaxed": -0.49}}, {"site": "O 97 (In2Ga)", "its_metals_in_the_perfect_film_(and_how_many_O_each_has)": "Ga at 1.93 Å (5 O), In at 2.11 Å (6 O), In at 2.27 Å (6 O)", "hydrogen_is": "a hydroxyl", "hydrogen": [{"nearest_O_Å": 0.98, "next_O_Å": 1.79, "between_those_O_Å": 2.68, "nearest_O's_metals": "Ga at 2.00 Å (5 O), In at 2.10 Å (6 O)", "Bader_charge_e": 0.62}], "H's_wavenumbers_cm⁻¹": [3397, 1090, 644], "film's_change": {"furthest_move": "Ga by 0.63 Å", "move_over_0.5_Å": "1 Ga and 1 In", "bonds_broken": "1 In–O and 2 Ga–O", "bonds_made": "1 Ga–O and 1 Zn–O"}, "atoms_within_3.5_Å_xyz": "H 0.00 0.00 0.00; O 0.04 0.97 -0.10; O -0.91 -1.54 -0.13; In -1.99 -0.72 1.48; In 1.86 1.73 -0.81; Ga -0.82 2.37 1.04; In -1.99 -0.76 -1.87; O -1.52 1.17 2.23; O 1.24 -2.22 -1.74; O -3.13 -0.09 -0.23; Ga -0.25 -2.98 -1.06; O -0.72 0.24 -3.25; O 2.46 0.47 -2.28; O 3.10 1.11 0.84; O 0.98 3.00 1.34", "formation_energy_eV": {"r²SCAN": -0.59, "HSE06": -0.48, "DD-PBE0": -0.07, "HISS": -0.31, "HSE06, relaxed": -0.45}}], "lowest_H⁻_at_charge_−1,_from_170_starts": [{"hydrogen_is": "H on metal", "hydrogen": [{"nearest_O_Å": 2.639, "its_metals": "Ga at 1.55 Å (3 O)", "Bader_charge_e": -0.4}], "H's_wavenumbers_cm⁻¹": [1925, 722, 673], "film's_change": {"furthest_move": "O by 1.27 Å", "move_over_0.5_Å": "4 O", "bonds_broken": "2 In–O, 2 Ga–O and 1 Zn–O", "bonds_made": "1 In–O and 2 Ga–O"}, "atoms_within_3.5_Å_xyz": "H 0.00 0.00 0.00; Ga 1.09 0.96 -0.55; O 1.00 0.68 2.35; O 1.08 0.79 -2.37; O 1.89 -1.96 0.42; O -1.87 2.03 -0.55; O 0.69 2.79 -0.11; Ga -2.39 1.24 1.03; O -2.17 -0.35 1.97; O 2.88 0.76 -0.09; O -1.18 -2.75 -0.07; Ga 0.45 -2.99 0.88; O 0.63 -2.12 -2.28; In -2.11 -1.74 -1.62; In 2.67 -0.43 1.69; O -1.60 -0.09 -2.80; Ga 0.16 -0.55 -3.18; Zn 0.64 2.53 1.91; In -0.49 -0.42 3.19; O -3.25 -0.17 -0.60", "formation_energy_eV": {"r²SCAN": 0.53, "HSE06": 0.33, "DD-PBE0": -0.18, "HISS": -0.2, "HSE06, relaxed": 0.3}, "notes": ["It came from the search at a single site, whose runs are in that one's record.", "The film doesn't go back once this form is undone, but in r²SCAN stays 0.24 eV over where it began, which could hide a gain of its own."]}, {"hydrogen_is": "H on metal", "hydrogen": [{"nearest_O_Å": 2.514, "its_metals": "Ga at 1.58 Å (4 O)", "Bader_charge_e": -0.44}], "H's_wavenumbers_cm⁻¹": [1760, 868, 681], "film's_change": {"furthest_move": "O by 0.70 Å", "move_over_0.5_Å": "1 O", "bonds_broken": "1 Ga–O and 1 Zn–O", "bonds_made": "1 Ga–O"}, "atoms_within_3.5_Å_xyz": "H 0.00 0.00 0.00; Ga 1.41 0.44 -0.55; Ga -1.99 0.80 0.86; O -1.66 1.77 -0.68; O 1.95 -1.64 0.01; O 1.01 2.44 -0.23; O 1.36 0.34 2.29; O -1.81 -0.76 1.86; O 1.47 0.26 -2.38; Zn 0.99 2.17 1.77; O -2.90 -0.51 -0.70; O -1.06 2.08 2.11; O -1.21 -0.50 -2.88; Ga 0.80 -3.01 0.55; In -0.13 -0.78 3.08; O -0.86 -3.08 -0.31; O 3.19 0.65 -0.03; Ga -0.43 2.96 -1.36; In -1.94 -2.11 -1.79; Ga -2.62 0.80 -2.08; Ga 0.54 -1.06 -3.24", "formation_energy_eV": {"r²SCAN": 0.76, "HSE06": 0.58, "DD-PBE0": 0.08, "HISS": 0.12, "HSE06, relaxed": 0.55}}, {"hydrogen_is": "H on metal", "hydrogen": [{"nearest_O_Å": 2.374, "its_metals": "Ga at 1.52 Å (4 O)", "Bader_charge_e": -0.38}], "H's_wavenumbers_cm⁻¹": [2051, 721, 686], "film's_change": {"furthest_move": "O by 1.04 Å", "move_over_0.5_Å": "2 O", "bonds_broken": "1 Ga–O", "bonds_made": "2 Ga–O"}, "atoms_within_3.5_Å_xyz": "H 0.00 0.00 0.00; Ga -0.97 0.01 -1.18; Ga 1.27 1.59 1.21; O -1.12 -1.21 1.71; O 2.01 1.47 -0.53; O 1.82 -0.12 1.80; O 0.33 -1.35 -2.19; O -0.51 2.02 1.57; In 0.76 -2.00 1.58; O -1.05 1.77 -1.88; O -2.83 0.51 -0.16; In -1.30 0.52 2.85; O -2.24 -0.96 -2.18", "formation_energy_eV": {"r²SCAN": 0.8, "HSE06": 0.62, "DD-PBE0": 0.13, "HISS": 0.21, "HSE06, relaxed": 0.56}}], "level_(+1/−1)_with_H⁻_alone_at_−1,_from_the_conduction_edge_eV": {"r²SCAN": 0.63, "HSE06": 0.43, "DD-PBE0": -0.05, "HISS": 0.05, "HSE06, relaxed": 0.4}, "methods_agree_on_its_sign": false, "lowest_hydroxyls_beside_two_trapped_electrons_at_charge_−1,_from_389_starts": [{"hydrogen_is": "a hydroxyl", "hydrogen": [{"nearest_O_Å": 0.987, "next_O_Å": 1.65, "between_those_O_Å": 2.6, "nearest_O's_metals": "Ga at 1.82 Å (4 O), In at 2.35 Å (5 O)", "Bader_charge_e": 0.62}], "trapped_electrons": {"of_the_highest_filled_level": "In with 4 O has 21% (and gains 0.60 e), Ga with 3 O has 20% (and gains 0.54 e)", "closest_of_those_metals": "In–Ga at 2.61 Å, against 3.24 in the perfect film"}, "H's_wavenumbers_cm⁻¹": [3232, 1140, 873], "film's_change": {"furthest_move": "O by 1.65 Å", "move_over_0.5_Å": "3 O", "bonds_broken": "1 In–O and 3 Ga–O", "bonds_made": "1 In–O, 2 Ga–O and 1 Zn–O"}, "atoms_within_3.5_Å_xyz": "H 0.00 0.00 0.00; O -0.75 -0.62 0.19; O 0.96 1.34 0.07; Ga -2.34 0.13 -0.29; Ga 0.27 1.55 1.87; O 0.81 -0.14 2.46; O 2.30 -1.30 -0.31; Ga 2.62 0.49 0.15; In -0.33 -1.96 2.08; In 0.84 -2.43 -1.48; In 0.27 2.45 -1.66; O -2.21 1.80 -1.08; O -1.55 1.88 2.13; O 0.42 0.94 -3.09; O 0.68 -3.27 0.81; O -2.24 -1.25 2.33", "formation_energy_eV": {"r²SCAN": 0.09, "HSE06": -0.22, "DD-PBE0": -0.72, "HISS": -0.63, "HSE06, relaxed": -0.27}}], "that_level_with_the_lower_of_H⁻_and_a_hydroxyl_beside_two_trapped_electrons_eV": {"r²SCAN": 0.4, "HSE06": 0.16, "DD-PBE0": -0.31, "HISS": -0.16, "HSE06, relaxed": 0.12}, "methods_agree_on_that_one's_sign": false, "notes": ["The defect was undone at 56 minima of charge +1, and the film gained under 0.05 eV at each."], "run_times": ["rough r²SCAN relaxations of a search, in our DFT code, 183 runs (174 to 175 atoms): 158 to 2,477 s each on 4 vCPUs (AMD EPYC, Intel Xeon).", "r²SCAN single points at the search's sites, with the search for lower states, in our DFT code, 5 runs (175 atoms): 433 to 5,696 s each on 8 vCPUs (AMD EPYC, Intel Xeon).", "r²SCAN single points at the search's sites, with the search for lower states, in our DFT code (175 atoms): 10 s on one H100.", "r²SCAN relaxation and single point, in our DFT code, 10 runs (174 to 175 atoms): 150 to 357 s each on 8 vCPUs (AMD EPYC, Intel Xeon).", "single points in HSE06, DD-PBE0, HISS, with the search for lower states, in our DFT code, 24 runs (174 to 175 atoms): 40 to 81 s each on one H100.", "HSE06 relaxation and single point, in our DFT code, 10 runs (174 to 175 atoms): 23 to 40 s each on one H100.", "rough r²SCAN relaxations of a search, in our DFT code (174 atoms): 54 s on 8 vCPUs (AMD EPYC).", "single points in r²SCAN, HSE06, DD-PBE0, HISS, with the search for lower states, in our DFT code (174 atoms): 160 s on one H100.", "single points in HSE06, with the search for lower states, in our DFT code (174 atoms): 41 s on one H100.", "the whole cell's rough r²SCAN force constants, by finite differences, in our DFT code, 2 runs (175 atoms): 7,699 to 11,283 s each on 4 vCPUs (AMD EPYC, Intel Xeon).", "the whole cell's rough r²SCAN force constants, by finite differences, in our DFT code, 18 runs (175 atoms): 138 to 176 s each on one H100.", "r²SCAN saddle search and single point, in our DFT code, 14 runs (175 atoms): 183 to 459 s each on 8 vCPUs (AMD EPYC, Intel Xeon).", "HSE06 saddle search and single point, in our DFT code, 14 runs (175 atoms): 26 to 55 s each on one H100.", "the molecule H₂ in each method, in our DFT code (2 atoms): 68 s on one H200.", "r²SCAN force constants by finite differences, in our DFT code, 9 runs (175 atoms): 172 to 626 s each on 8 vCPUs (AMD EPYC, Intel Xeon)."]}